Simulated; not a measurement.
{"formula": "CaCoSi2O6", "space_group": "C2/c", "property": "band gap and magnetic moments under pressure", "method": {"name": "r²SCAN+U (U = 2.3 eV on Co), from cells of slightly less and more volume with the shape and atoms relaxed, at 0 K", "program": "dft", "known_error": "In our tests of r²SCAN on nine mostly stiff crystals without moments, the gap's dE/d ln V was on average 1.0 eV from the measured one and its dE/dP 7 meV per GPa, though a soft crystal's error per GPa can be many times that, and those tests say nothing of a magnet's slopes."}, "notes": ["The remaining notes are on the crystal's structure and ground state.", "In our tests on oxides, the gap in r²SCAN with a U missed measured ones by 0.5 eV on average, and was about as often too wide as too narrow.", "r²SCAN+U can choose the wrong magnetic order, or give one to a crystal that really has none."], "structure": {"cell": {"a": 9.813, "b": 8.951, "c": 5.262, "beta": 105.63}, "sites": [["Ca", "4e", 0, 0.2017, 0.25], ["Co", "4e", 0, 0.5928, 0.25], ["Si", "8f", 0.2129, 0.0927, 0.768], ["O", "8f", 0.1173, 0.4107, 0.1469], ["O", "8f", 0.1388, 0.249, 0.6766], ["O", "8f", 0.1497, 0.0186, 0.004]], "relaxed_in": "r²SCAN+U (U = 2.3 eV on Co)", "starting_structure": "a measured one from the Crystallography Open Database"}, "values": {"gap_slope_with_pressure_meV_per_GPa": -9.8, "gap_slope_with_log_volume_eV": 1.12, "least_direct_gap_slope_with_log_volume_eV": 1.17, "log_moment_slope_with_log_volume": 0.01, "hydrostatic_bulk_modulus_GPa": 114}, "ground_state": {"method": "r²SCAN+U", "program": "dft", "energy_above_hull_meV_per_atom": 0, "band_gap_eV": 3.65, "magnetic_order": "antiferromagnetic"}, "notes_on_the_results": {"notes": ["With 2% less and more volume (steps of 0.02 in ln V), and the shape and atoms relaxed, in the same magnetic order, the pressure changes by +2.43 and −2.12 GPa, which is a bulk modulus of 114 GPa. Each 1% of volume changes a by 0.32%, b by 0.42% and c by 0.36%, and the angles too.", "The r²SCAN+U gap changes by −24 meV when squeezed and by +21 meV when stretched, so dE/d ln V is 1.12 eV and dE/dP is −9.8 meV per GPa.", "The least direct gap changes by −25 meV when squeezed and by +21 meV when stretched, so its dE/d ln V is 1.17 eV and its dE/dP is −10.3 meV per GPa.", "The integral of the spin density's size, which is 0.30 μB per atom, changes by −0.02% when squeezed and by +0.02% when stretched, so d ln m/d ln V is 0.01."]}, "run_times": {"this_property": ["r²SCAN+U relaxation in a fixed cell, 7 runs (40 atoms, 84 k-points, spin-polarised): from 53 s (4 steps) to 95 s (6 steps) on 16 vCPUs (AMD EPYC), summing to 8.3 min.", "r²SCAN+U single point with band energies, 3 runs (40 atoms, 84 k-points, bands at 58 k-points, spin-polarised): 47 to 61 s each on 16 vCPUs (AMD EPYC), summing to 2.8 min.", "Together these used 3.0 vCPU-hours."]}}